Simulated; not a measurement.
{"formula": "K2UPuN4", "space_group": "P2/m", "property": "band gap", "method": {"name": "HSE06, without phonons or spin–orbit coupling", "program": "dft", "known_error": "We have no test on such magnets, and in our tests on four magnetic dioxides of actinides HSE06 missed the measured gap by 0.3 eV on average."}, "notes": ["The least direct gap is taken within one spin.", "Spin–orbit coupling, which is left out, splits a partly filled f shell, and may change this gap markedly.", "Coordinates of k are in the reciprocal axes of the conventional cell.", "The remaining notes are on the crystal's structure and ground state.", "A partly filled 5f shell has several states in r²SCAN, and a calculation can end in one that is up to 0.1 eV per atom above the lowest, with another gap and another ranking of the magnetic orders. In our tests against measurement, r²SCAN bound U₂N₃ too strongly, by 0.12 to 0.15 eV per atom, though it had UN's formation energy right.", "r²SCAN puts the filled 5f levels of plutonium too high and the empty ones too low, so the real gap may be much wider than r²SCAN's.", "r²SCAN can choose the wrong magnetic order, or give one to a crystal that really has none."], "caution": "The crystal's structure or ground state is in some doubt; see the notes after the results.", "values": {"band_gap_eV": 1.82, "gap_type": "indirect", "valence_top_at": "zone-boundary point k = (0.5, 0.5, −0.5)", "conduction_bottom_at": "zone-boundary point k = (0.5, 0.5, 0)", "least_direct_gap_eV": 1.92, "least_direct_gap_at": "zone-boundary point k = (0.5, 0.5, 0)", "band_gap_with_spin_orbit_eV": null}, "structure": {"cell": {"a": 6.104, "b": 3.536, "c": 6.684, "beta": 108.08}, "sites": [["K", "1a", 0, 0, 0], ["K", "1e", 0.5, 0.5, 0], ["U", "1f", 0, 0.5, 0.5], ["Pu", "1g", 0.5, 0, 0.5], ["N", "2m", 0.204, 0, 0.6641], ["N", "2n", 0.2611, 0.5, 0.3409]], "relaxed_in": "r²SCAN", "starting_structure": "a calculated one from the Alexandria database"}, "ground_state": {"method": "r²SCAN", "program": "dft", "energy_above_hull_meV_per_atom": 0, "band_gap_eV": 0.84, "band_gap_with_spin_orbit_eV": 0.66, "magnetic_order": "ferromagnetic", "kind_of_order_is_decided_in_this_method": false}, "notes_on_the_results": {"notes": ["Both edges belong to the majority spin.", "HSE06 with spin–orbit coupling isn't set up here for magnets. The change that the coupling makes in r²SCAN would leave a gap of 1.65 eV, but what it does to this partly filled shell there needn't hold in HSE06.", "The remaining notes are on the crystal's structure and ground state.", "The ground state's moments on plutonium are the spins alone, without the orbital moments that spin–orbit coupling brings. The real moments on plutonium, and their order, may be quite different, or they may vanish.", "The magnetic order is undecided, since the states that were compared may fill their orbitals differently."]}, "run_times": {"this_property": ["HSE06 single point with band energies, 2 runs (8 atoms, 48 k-points, bands at 5 k-points, spin-polarised): 2.2 to 2.8 min each on 16 vCPUs (AMD EPYC).", "PBEsol+U single point, 2 runs (8 atoms, 16 k-points, spin-polarised): 21 to 24 s each on 4 vCPUs (Intel Xeon).", "PBEsol+U search for the lowest filling of the orbitals (8 atoms, 16 k-points, spin-polarised, light settings): 62 s on 4 vCPUs (Intel Xeon).", "Together these used 88 vCPU-minutes."]}}